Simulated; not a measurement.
{"formula": "Sc2Co12B7", "space_group": "P-6", "property": "relaxed structure and formation energy", "method": {"name": "r²SCAN", "program": "dft", "known_error": "On magnetic metals in our tests, it missed measured formation enthalpies by 0.08 eV per atom and volumes by 2% on average. Its competing phases and elements may have used any of our builds. Put on one zero, their energies agreed within 0.13 meV per atom in nine of ten, but about one magnetic run in fifty ended in another state."}, "notes": ["A learned potential took the relaxation's first steps, and DFT finished it. No distortion of lower symmetry was looked for, except any that an order of spins or orbitals brings, so the crystal may be unstable against one.", "The hull is built from a list of measured and predicted phases of these elements, in the same method. Most of those were relaxed by a learned potential and then loosely by DFT, which in a few left the potential's cell as it was.", "In our tests the cohesive energies of 22 transition metals missed by 0.4 eV per atom on average, and a compound carries its elements' errors in proportion.", "The states at the Fermi level are averaged over about 0.1 eV.", "A label such as Sc1 counts that element's sites, in the structure's order.", "The formation energy is relative to hcp Sc (ferromagnetic in r²SCAN, unlike the real metal; the moments lower that metal by about 40 meV per Sc atom), ferromagnetic fcc Co (lower in r²SCAN than its usual form) and α-rhombohedral B.", "Our list of phases has no other structure of this formula, so none was compared.", "r²SCAN puts the magnetic metals Cr, Fe and Co too low in energy beside many of their compounds, so one that has been made can seem unstable, most of all where that element is among its competing phases. In our tests, the formation energies of CoSb, Co₂P, Zr₂Co, HfCo₂, FeGe, FeSi and Cr₃Si lay about 0.1 to 0.2 eV per atom above measured ones, but those of Pt's alloys with Cr or Fe (CrPt₃, FePt, FePt₃ and Fe₃Pt) lay about as far below.", "r²SCAN can give a metal moments that are too large, or that the real one lacks, and can choose the wrong order."], "caution": "Some of these results are doubtful; see the notes after them.", "structure": {"cell": {"a": 8.257, "c": 3.33}, "sites": [["Sc", "1a", 0, 0, 0], ["Sc", "1d", "1/3", "2/3", 0.5], ["Co", "3j", 0.0933, 0.3912, 0], ["Co", "3j", 0.3913, 0.217, 0], ["Co", "3k", 0.0576, 0.7696, 0.5], ["Co", "3k", 0.5478, 0.1213, 0.5], ["B", "1e", "2/3", "1/3", 0], ["B", "3j", 0.0789, 0.6319, 0], ["B", "3k", 0.2699, 0.0489, 0.5]], "relaxed_in": "r²SCAN", "before_relaxation": {"source": "a calculated one from the Alexandria database", "space_group": "P-6", "cell": {"a": 8.324, "c": 3.344}, "sites": [["Sc", "1a", 0, 0, 0], ["Sc", "1d", "1/3", "2/3", 0.5], ["Co", "3j", 0.0947, 0.3921, 0], ["Co", "3j", 0.3922, 0.217, 0], ["Co", "3k", 0.0563, 0.7702, 0.5], ["Co", "3k", 0.547, 0.1196, 0.5], ["B", "1e", "2/3", "1/3", 0], ["B", "3j", 0.0779, 0.6312, 0], ["B", "3k", 0.2704, 0.0478, 0.5]]}}, "values": {"formation_energy_eV_per_atom": -0.265, "energy_above_hull_meV_per_atom": 84, "cohesive_energy_eV_per_atom": 5.41, "band_gap_eV": 0.0, "states_at_fermi_level_per_eV_per_atom": 0.7, "unenhanced_sommerfeld_coefficient_mJ_per_K2_per_mol_of_atoms": 1.65, "density_g_per_cm3": 7.37, "volume_Å3_per_atom": 9.36, "magnetic_order": "antiferromagnetic", "kind_of_order_is_decided_in_this_method": false, "net_moment_μB_per_formula_unit": 0.0, "dimensions_of_bonding": 3, "is_polar": false, "nearest_neighbours_Å": {"Co–B": 1.98, "Sc–B": 2.58}, "neighbours": {"Sc1": "6 B at 2.65 Å, 12 Co (6 at 2.74, 3 at 2.80 and 3 at 2.92 Å) and 2 Sc at 3.33 Å [ScB₆ trigonal prism; 3 more B at 3.41 Å]", "Sc2": "6 B at 2.58 Å, 12 Co (6 at 2.71, 3 at 2.80 and 3 at 3.25 Å) and 2 Sc at 3.33 Å [ScB₆ trigonal prism]", "Co1 and Co3": "4 B at 2.05 to 2.16 Å, 5 Co at 2.28 to 2.55 Å and 3 Sc at 2.71 to 2.92 Å [CoB₄ tetrahedron, angles 104 to 114°]", "Co2": "4 B (1 at 1.98, 1 at 2.00 and 2 at 2.08 Å), 7 Co at 2.28 to 2.47 Å and 1 Sc at 2.80 Å [CoB₄ tetrahedron, angles 100 to 113°]", "Co4": "5 B (1 at 2.06, 2 at 2.25 and 2 at 2.36 Å), 9 Co at 2.43 to 2.63 Å and 1 Sc at 3.25 Å", "B1": "9 Co (3 at 1.98 and 6 at 2.25 Å) [BCo₉ tricapped trigonal prism]", "B2": "7 Co (5 at 2.00 to 2.08 and 2 at 2.36 Å) and 2 Sc at 2.58 Å", "B3": "7 Co at 2.06 to 2.16 Å and 2 Sc at 2.65 Å"}, "lowest_mixture_of_other_formulas": [{"formula": "Co", "share_of_atoms": 0.476}, {"formula": "Sc2CoB6", "space_group": "Pbam", "share_of_atoms": 0.429, "formation_energy_eV_per_atom": -0.752, "structure_is_from": "OQMD"}, {"formula": "CoB", "space_group": "Pnma", "share_of_atoms": 0.095, "formation_energy_eV_per_atom": -0.287, "structure_is_from": "the Materials Project"}], "energy_above_that_mixture_meV_per_atom": 84}, "notes_on_the_results": {"notes": ["The relaxed crystal is itself among the listed phases, one from Alexandria.", "The magnetic order is undecided, since the lowest states are too close to rank with confidence."]}, "run_times": {"relaxation_and_ground_state": ["The learned potential PET-OMat, first guess at the structure, which DFT may not use (21 atoms): 8 s on 4 vCPUs (Intel Xeon).", "r²SCAN single point, 2 runs (21 atoms): 30 s (300 k-points, light settings) and 58 s (63 k-points, spin-polarised) on 4 vCPUs (Intel Xeon).", "r²SCAN single point, 11 runs (spin-polarised): from 16 s (21 atoms, 432 k-points, light settings) to 4.6 min (42 atoms, 270 k-points) on 16 vCPUs, summing to 23 min.", "r²SCAN relaxation (21 atoms, 275 k-points, spin-polarised, 5 steps): 23 s on 16 vCPUs (AMD EPYC).", "r²SCAN single point with band energies (42 atoms, 270 k-points, bands at 188 k-points, spin-polarised): 3.1 min on 16 vCPUs (AMD EPYC).", "Together these used 7.1 vCPU-hours."]}}